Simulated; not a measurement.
{"formula": "Na2ScInS4", "space_group": "P2/m", "property": "orbital make-up of the electronic states", "method": {"name": "r²SCAN, with Löwdin's projections of the states", "program": "our DFT code", "known_error": "In our tests on 61 crystals, our DFT code and VASP agreed within 0.05 eV on a centre and 1 point on a share nine times in ten, but another choice of orbitals often changes a share by 10 to 60% of itself, and typically moves a centre by 0.1 eV, or by 0.3 for an early metal's d and 0.7 for a metal's p."}, "notes": ["Our DFT code projects the states on free atoms' orbitals, made orthogonal by Löwdin's method, and our own script averages over energy, so counts and shares are approximate.", "A shell's centre is the mean energy of the middle 80% of its filled states, over all its element's atoms, and its marks are the means around their 10% and 90% points. Its count includes its share of the bonds, so a formally empty shell has one too.", "Energies are from the valence-band top, and states are counted down to −17 eV. A shell may have gaps between its marks, so its centre is a mean and needn't be a level. Weight in a distant band can pull a mark far out, and the centre too.", "The shares of the highest filled and the lowest empty state are means over any states that are degenerate with them. Those within 0.3 eV can differ, since a flatter band nearby can outweigh that state.", "The rest of the states lies in shells that aren't named, such as most elements' outer s, or in no orbital, as between the atoms. Most metals' empty p shells aren't projected on, so their neighbours' counts and shares take in part of that weight.", "The d shell of Sc is wide enough to take in part of the neighbours' states, so its weight in the filled states can be too high.", "These states are calculated without spin–orbit coupling, which would split In 5p.", "The remaining notes are on the crystal's structure and ground state.", "The gap in r²SCAN is typically 20 to 30% too narrow, by our tests."], "structure": {"cell": {"a": 6.59, "b": 3.785, "c": 6.973, "beta": 108.65}, "sites": [["Na", "1a", 0, 0, 0], ["Na", "1e", 0.5, 0.5, 0], ["Sc", "1f", 0, 0.5, 0.5], ["In", "1g", 0.5, 0, 0.5], ["S", "2m", 0.2337, 0, 0.7195], ["S", "2n", 0.2586, 0.5, 0.2809]], "relaxed_in": "r²SCAN", "starting_structure": "a calculated one from the Alexandria database"}, "values": {"filled_shells": {"Sc 3d": {"electrons_per_atom": 1.5, "centre_eV": null, "lower_mark_eV": null, "upper_mark_eV": -1.0}, "In 5s": {"electrons_per_atom": 0.9, "centre_eV": -5.77, "lower_mark_eV": -12.3, "upper_mark_eV": -4.0}, "In 5p": {"electrons_per_atom": 1.6, "centre_eV": null, "lower_mark_eV": null, "upper_mark_eV": -1.7}, "S 3p": {"electrons_per_atom": 4.9, "centre_eV": -1.69, "lower_mark_eV": -3.6, "upper_mark_eV": -0.4}}, "shares_within_0.3_eV_of_the_valence_band_top_percent": {"S 3p": 97, "Sc 3d": 1, "the rest": 2}, "shares_within_0.3_eV_of_the_conduction_band_bottom_percent": {"In 5s": 38, "Sc 3d": 37, "S 3p": 15, "the rest": 9}, "shares_of_the_highest_filled_state_percent": {"S 3p": 98, "the rest": 2}, "shares_of_the_lowest_empty_state_percent": {"In 5s": 42, "Sc 3d": 30, "S 3p": 15, "the rest": 13}}, "ground_state": {"method": "r²SCAN", "program": "our DFT code", "energy_above_hull_meV_per_atom": 18, "magnetic_order": "none"}, "notes_on_the_results": {"notes": ["Part of Sc 3d lies far down, among the s bands, which pull its lower mark down to −8.9 eV, and can pull its centre too, which comes out at −2.35 eV, so neither is given as a value.", "Part of In 5p lies far down, among the s bands, which pull its lower mark down to −11.9 eV, and can pull its centre too, which comes out at −5.89 eV, so neither is given as a value."]}, "run_times": {"this_property": ["Our DFT code, r²SCAN single point with density of states (8 atoms, 112 k-points, 1,215-point k-mesh for the density of states): 15 s on 16 vCPUs (Intel Xeon)."]}}